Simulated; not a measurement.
{"material": "La₂Ni₃ on Ge(110)", "family": "metallic compounds on silicon and germanium", "design": {"semiconductor": "Ge", "face": "(110)", "contact": "La2Ni3"}, "name": "La₂Ni₃ on Ge(110)", "semiconductor": "Ge", "semiconductor_face": "(110)", "contact": "La2Ni3", "contact_structure": "relaxed from COD 1540869", "contact_space_group": "Cmce", "spin": "none, so any magnetic order is left out", "terminating_element": null, "segregated_element": null, "method": "Periodic cells of alternating semiconductor and contact, each with two interfaces and its own orientation of the contact, which takes the strain. The learned potential PET-MAD chose each cell's endings and arrangement. Our DFT code then relaxed all but the semiconductor's middle in r²SCAN (PAW, 480 eV). A barrier joins r²SCAN's Fermi level to the bulk's HSE06 band edges through the electrostatic potential in that middle, with spin–orbit coupling in the valence edge. It and the interface energy are means of the cell's two interfaces. The interface energy is against the bulk semiconductor and the strained contact, whose strain energy is the learned potential's, at the chemical potentials given, and against the pure element for any added atoms. A relaxation has settled once its forces are under 0.12 eV/Å and the next step promises under 0.03 eV, or once they are under 0.35 eV/Å and two steps have gained under 0.03 eV.", "check_against_measurements": {"summary": "This method failed its comparison with measurements on such contacts. Against published barriers of 12 compound contacts on Si and Ge, half of them sputtered nitrides and most with one reading, it was 0.30 eV off (root mean square). The difference between two contacts was 0.36 eV off, which is worse than the 0.26 eV of predicting none, and had the right sign in only 7 of 18 pairs that differ by 0.2 eV or more. Three of the nitrides, including the worst miss, had an amorphous layer at the interface, which the calculation lacks, but it fails without them too. SiGe and interface energies are unchecked. So these values are this method's, and aren't known to be a real contact's.", "properties": {}}, "known_limit": "In the comparison with measurements, six of the seven contacts on Ge whose electron barriers were calculated under 0.35 eV measure 0.49 to 0.60 eV. So a low calculated electron barrier on Ge, or a high one for holes, is probably not a real contact's.", "notes": ["every interface is clean and at 0 K; the search lets the outer 3 to 4 Å of each crystal mix, which for a reactive metal can take up most or all of the contact, as that may be only 11 Å thick", "the search is short and can miss the lowest arrangement, and the barriers have no image lowering or band bending", "the k-mesh is shifted to leave out the zone's centre, so states at a band's very edge aren't sampled; a negative barrier means that the Fermi level lies in the band, and its size is rough", "VASP supplied the band edges' small steps from the k-mesh to the true extrema, and the spin–orbit shift"], "caution": "Some of these results are doubtful; see the notes after them.", "electron_barrier_eV": 0.69, "hole_barrier_eV": -0.03, "hse06_band_gap_eV": 0.65, "interface_energy_J_per_m2": -1.67, "values_are": "means over the cells", "cells_without_a_result": 0, "barrier_standard_error_eV": 0.1, "barrier_standard_error_is": "from the 0.14 eV by which such a contact's cells usually scatter", "chemical_potentials_against_the_elements_eV": {"Ge": 0.0, "La": -0.34, "Ni": -0.23}, "cells": [{"contact_face": "(110)", "contact_strains_percent": [4.7, 1.3], "area_angstrom2": 45.6, "formula": "Ge49La17Ni20", "electron_barrier_eV": 0.67, "hole_barrier_eV": -0.01, "interface_energy_J_per_m2": -1.76, "rough_electron_barriers_at_the_semiconductors_upper_and_lower_faces_from_the_field_in_its_middle_eV": [0.49, 0.84], "depth_of_the_deepest_atom_whose_bonding_differs_from_the_bulks_angstrom": 3.9, "k_mesh": [6, 4, 1], "largest_force_eV_per_angstrom": 0.102, "relaxation_settled": true, "thickest_mixed_layer_angstrom": 5.4, "contact_atoms": 37, "contact_atoms_over_3.6_angstrom_from_the_semiconductors": 14, "structure_from_the_learned_potential": {"lattice_angstrom": [[0.0, 5.676, 0.0], [-8.027, 0.0, 0.0], [-2.336, -0.599, 40.391]], "species": ["Ni", "La", "Ni", "La", "Ge", "La", "Ni", "Ge", "Ni", "Ge", "La", "Ge", "La", "Ge", "Ge", "La", "Ni", "Ge", "Ge", "Ge", "Ge", "Ge", "Ge", "Ge", "Ge", "Ge", "Ge", "Ge", "Ge", "Ge", "Ge", "Ge", "Ge", "Ge", "Ge", "Ge", "Ge", "Ge", "Ge", "Ge", "Ge", "Ge", "Ge", "Ge", "Ge", "Ge", "Ge", "Ge", "Ge", "Ge", "Ge", "Ge", "Ge", "La", "Ge", "Ge", "Ge", "La", "Ni", "La", "Ge", "Ni", "Ge", "Ge", "Ni", "Ge", "La", "Ni", "Ni", "La", "Ni", "La", "Ni", "Ni", "La", "Ni", "La", "Ni", "Ni", "La", "Ni", "La", "Ni", "Ni", "La", "Ni"], "cartesian_positions_angstrom": [[-3.363, 0.171, -16.87], [-2.224, 3.446, -16.217], [-7.208, 4.632, -16.204], [-6.715, 2.087, -15.378], [-2.12, 0.796, -14.915], [-4.811, 5.131, -14.244], [-3.605, 2.358, -13.638], [-0.032, 4.872, -14.076], [-2.2, 4.688, -13.247], [-5.698, 1.885, -12.451], [-1.023, 2.015, -12.307], [-3.782, 3.719, -11.672], [-6.661, 4.589, -10.882], [-1.668, 4.819, -10.922], [-6.873, 1.698, -9.961], [-3.858, 1.232, -9.799], [-0.88, 0.718, -9.491], [-1.713, 2.617, -8.148], [-3.86, 4.238, -8.2], [-6.042, 3.027, -7.966], [-0.111, 4.49, -8.105], [-6.02, 1.419, -6.02], [-2.007, 1.419, -6.02], [-4.013, 0.0, -6.02], [0.0, 0.0, -6.02], [-4.013, 4.257, -4.013], [0.0, 4.257, -4.013], [-2.007, 2.838, -4.013], [-6.02, 2.838, -4.013], [-2.007, 1.419, -2.007], [-6.02, 1.419, -2.007], [0.0, 0.0, -2.007], [-4.013, 0.0, -2.007], [0.0, 4.257, 0.0], [-4.013, 4.257, 0.0], [-6.02, 2.838, 0.0], [-2.007, 2.838, 0.0], [-6.02, 1.419, 2.007], [-2.007, 1.419, 2.007], [-4.013, 0.0, 2.007], [0.0, 0.0, 2.007], [-4.013, 4.257, 4.013], [0.0, 4.257, 4.013], [-2.007, 2.838, 4.013], [-6.02, 2.838, 4.013], [-2.007, 1.419, 6.02], [-6.02, 1.419, 6.02], [0.0, 0.0, 6.02], [-4.013, 0.0, 6.02], [-6.036, 2.776, 8.037], [-2.055, 2.798, 8.159], [-4.135, 4.274, 8.036], [-8.055, 4.242, 8.037], [-2.526, 0.246, 9.838], [-5.458, 1.198, 9.846], [-7.536, 5.518, 10.155], [-2.91, 3.316, 11.625], [-8.044, 2.656, 10.976], [-4.678, 1.849, 11.955], [-5.452, 4.83, 12.349], [-2.417, 1.066, 12.804], [-0.34, -0.032, 12.508], [-6.608, 1.647, 13.456], [-1.419, 3.832, 13.748], [-7.26, 3.811, 14.342], [-3.357, 5.355, 14.773], [-4.278, 2.519, 14.999], [-5.668, 5.578, 15.318], [-1.776, 4.098, 16.117], [-0.541, 0.998, 15.58], [-3.767, 5.393, 17.016], [-6.897, 3.935, 17.195], [-5.777, 1.092, 17.491], [-1.628, 5.385, 18.221], [-2.962, 2.448, 18.23], [-7.736, 1.072, 18.861], [-4.618, 5.409, 19.618], [-5.777, 2.453, 19.539], [-1.712, 1.11, 20.29], [-0.454, 3.907, 20.27], [-3.718, 2.485, 20.956], [-7.056, 1.197, 21.8], [-5.618, 3.845, 21.545], [-1.732, 2.53, 22.33], [-2.933, 5.426, 22.495], [-7.602, 3.918, 22.94]]}, "structure_relaxed_in_r2scan": {"lattice_angstrom": [[0.0, 5.676, 0.0], [-8.027, 0.0, 0.0], [-2.335, -0.64, 40.391]], "species": ["Ni", "La", "Ni", "La", "Ge", "La", "Ni", "Ge", "Ni", "Ge", "La", "Ge", "La", "Ge", "Ge", "La", "Ni", "Ge", "Ge", "Ge", "Ge", "Ge", "Ge", "Ge", "Ge", "Ge", "Ge", "Ge", "Ge", "Ge", "Ge", "Ge", "Ge", "Ge", "Ge", "Ge", "Ge", "Ge", "Ge", "Ge", "Ge", "Ge", "Ge", "Ge", "Ge", "Ge", "Ge", "Ge", "Ge", "Ge", "Ge", "Ge", "Ge", "La", "Ge", "Ge", "Ge", "La", "Ni", "La", "Ge", "Ni", "Ge", "Ge", "Ni", "Ge", "La", "Ni", "Ni", "La", "Ni", "La", "Ni", "Ni", "La", "Ni", "La", "Ni", "Ni", "La", "Ni", "La", "Ni", "Ni", "La", "Ni"], "cartesian_positions_angstrom": [[-3.423, 0.193, -16.838], [-2.257, 3.451, -16.236], [-7.209, 4.583, -16.191], [-6.659, 2.079, -15.368], [-2.128, 0.787, -14.92], [-4.859, 5.117, -14.229], [-3.616, 2.297, -13.7], [-0.028, 4.939, -14.098], [-2.173, 4.66, -13.301], [-5.668, 1.893, -12.397], [-0.954, 2.013, -12.325], [-3.716, 3.693, -11.76], [-6.589, 4.549, -10.887], [-1.597, 4.719, -10.931], [-6.838, 1.629, -9.901], [-3.812, 1.201, -9.805], [-0.904, 0.707, -9.559], [-1.698, 2.606, -8.154], [-3.878, 4.224, -8.203], [-6.075, 3.057, -7.962], [-0.164, 4.531, -8.126], [-6.02, 1.419, -6.02], [-2.007, 1.419, -6.02], [-4.013, 0.0, -6.02], [0.0, 0.0, -6.02], [-4.013, 4.257, -4.013], [0.0, 4.257, -4.013], [-2.007, 2.838, -4.013], [-6.02, 2.838, -4.013], [-2.007, 1.419, -2.007], [-6.02, 1.419, -2.007], [0.0, 0.0, -2.007], [-4.013, 0.0, -2.007], [0.0, 4.257, 0.0], [-4.013, 4.257, 0.0], [-6.02, 2.838, 0.0], [-2.007, 2.838, 0.0], [-6.02, 1.419, 2.007], [-2.007, 1.419, 2.007], [-4.013, 0.0, 2.007], [0.0, 0.0, 2.007], [-4.013, 4.257, 4.013], [0.0, 4.257, 4.013], [-2.007, 2.838, 4.013], [-6.02, 2.838, 4.013], [-2.007, 1.419, 6.02], [-6.02, 1.419, 6.02], [0.0, 0.0, 6.02], [-4.013, 0.0, 6.02], [-6.004, 2.745, 8.054], [-2.071, 2.812, 8.185], [-4.162, 4.323, 8.063], [-8.028, 4.232, 8.045], [-2.448, 0.237, 9.844], [-5.411, 1.101, 9.817], [-7.502, 5.513, 10.166], [-2.94, 3.278, 11.597], [-8.094, 2.642, 10.958], [-4.706, 1.8, 11.977], [-5.497, 4.738, 12.341], [-2.386, 1.079, 12.809], [-0.335, -0.05, 12.503], [-6.609, 1.599, 13.45], [-1.418, 3.792, 13.735], [-7.244, 3.768, 14.347], [-3.323, 5.359, 14.716], [-4.256, 2.525, 14.991], [-5.658, 5.585, 15.293], [-1.763, 4.12, 16.105], [-0.542, 1.005, 15.606], [-3.744, 5.457, 16.961], [-6.901, 3.936, 17.217], [-5.773, 1.096, 17.49], [-1.607, 5.37, 18.192], [-2.937, 2.456, 18.276], [-7.74, 1.084, 18.856], [-4.589, 5.454, 19.576], [-5.813, 2.49, 19.535], [-1.728, 1.091, 20.275], [-0.432, 3.939, 20.308], [-3.739, 2.464, 20.963], [-7.076, 1.216, 21.756], [-5.589, 3.87, 21.562], [-1.75, 2.478, 22.312], [-2.944, 5.404, 22.543], [-7.632, 3.932, 22.912]]}}, {"contact_face": "(021)", "contact_strains_percent": [4.0, -4.8], "area_angstrom2": 91.1, "formula": "Ge105La33Ni37", "electron_barrier_eV": 0.71, "hole_barrier_eV": -0.05, "interface_energy_J_per_m2": -1.58, "rough_electron_barriers_at_the_semiconductors_upper_and_lower_faces_from_the_field_in_its_middle_eV": [0.79, 0.63], "depth_of_the_deepest_atom_whose_bonding_differs_from_the_bulks_angstrom": 3.9, "k_mesh": [4, 4, 1], "largest_force_eV_per_angstrom": 0.055, "relaxation_settled": true, "thickest_mixed_layer_angstrom": 6.2, "contact_atoms": 70, "contact_atoms_over_3.6_angstrom_from_the_semiconductors": 25, "structure_from_the_learned_potential": {"lattice_angstrom": [[8.027, 5.676, 0.0], [-8.027, 5.676, 0.0], [1.497, 0.18, 42.242]], "species": ["Ni", "Ni", "Ni", "Ni", "Ni", "Ni", "Ni", "Ni", "Ni", "Ni", "La", "Ge", "La", "Ge", "Ge", "La", "La", "Ge", "Ge", "Ge", "Ni", "Ni", "La", "La", "Ge", "Ge", "Ge", "Ge", "La", "La", "Ge", "Ge", "Ge", "Ge", "Ge", "Ge", "Ge", "Ge", "Ge", "Ge", "Ge", "Ge", "Ge", "Ge", "Ge", "Ge", "Ge", "Ge", "Ge", "Ge", "Ge", "Ge", "Ge", "Ge", "Ge", "Ge", "Ge", "Ge", "Ge", "Ge", "Ge", "Ge", "Ge", "Ge", "Ge", "Ge", "Ge", "Ge", "Ge", "Ge", "Ge", "Ge", "Ge", "Ge", "Ge", "Ge", "Ge", "Ge", "Ge", "Ge", "Ge", "Ge", "Ge", "Ge", "Ge", "Ge", "Ge", "Ge", "Ge", "Ge", "Ge", "Ge", "Ge", "Ge", "Ge", "Ge", "Ge", "Ge", "Ge", "Ge", "Ge", "Ge", "Ge", "Ge", "Ge", "Ge", "Ge", "Ge", "Ge", "La", "Ge", "Ge", "Ge", "Ge", "Ge", "La", "La", "Ge", "Ge", "Ge", "Ge", "La", "Ge", "La", "Ge", "Ge", "La", "La", "La", "Ge", "Ge", "La", "Ge", "Ni", "Ni", "Ge", "Ni", "Ni", "Ni", "Ni", "Ni", "Ni", "Ni", "Ni", "Ni", "La", "La", "La", "La", "Ni", "Ni", "La", "La", "La", "La", "Ni", "Ni", "Ni", "Ni", "Ni", "Ni", "Ni", "Ni", "Ni", "Ni", "La", "La", "La", "La", "Ni", "Ni", "La", "La", "La", "La"], "cartesian_positions_angstrom": [[3.322, 5.53, -17.483], [1.211, 7.164, -17.438], [5.228, 4.115, -17.315], [-0.67, 8.548, -17.297], [0.926, 4.75, -16.974], [-3.431, 4.989, -16.714], [-3.161, 7.439, -16.672], [-5.522, 6.367, -16.62], [-1.277, 3.771, -16.538], [0.57, 2.376, -16.523], [5.985, 6.317, -15.935], [2.317, 6.371, -15.591], [1.522, 9.367, -15.208], [-1.747, 8.814, -15.257], [-3.068, 3.378, -15.003], [3.05, 3.491, -14.936], [-0.795, 5.876, -14.722], [-4.098, 6.075, -14.79], [0.981, 0.986, -14.721], [5.915, 4.919, -13.302], [-3.754, 4.456, -13.07], [0.195, 10.963, -12.862], [3.487, 6.966, -12.791], [-0.907, 2.645, -12.727], [1.563, 4.329, -12.358], [2.057, 9.54, -12.271], [-2.182, 5.635, -11.71], [4.115, 3.974, -11.732], [-5.245, 6.848, -12.022], [-0.893, 8.563, -11.081], [0.137, 5.34, -10.49], [-0.07, 0.306, -10.66], [1.928, 7.247, -10.161], [-2.178, 1.621, -10.175], [4.003, 5.675, -9.905], [-3.433, 6.214, -9.475], [-6.063, 6.442, -9.187], [0.304, 10.307, -8.315], [-2.156, 8.172, -8.262], [-0.023, 4.32, -8.137], [2.072, 8.568, -8.076], [-1.932, 2.792, -8.04], [1.926, 2.883, -7.973], [-3.853, 4.251, -8.004], [4.02, 4.156, -7.967], [2.007, 7.095, -6.02], [-2.007, 7.095, -6.02], [6.02, 7.095, -6.02], [-6.02, 7.095, -6.02], [-4.013, 5.676, -6.02], [0.0, 0.0, -6.02], [0.0, 5.676, -6.02], [4.013, 5.676, -6.02], [-4.013, 4.257, -4.013], [0.0, 9.932, -4.013], [0.0, 4.257, -4.013], [4.013, 4.257, -4.013], [-2.007, 8.514, -4.013], [2.007, 2.838, -4.013], [2.007, 8.514, -4.013], [-2.007, 2.838, -4.013], [-2.007, 7.095, -2.007], [-6.02, 7.095, -2.007], [2.007, 7.095, -2.007], [6.02, 7.095, -2.007], [-8.027, 5.676, -2.007], [4.013, 5.676, -2.007], [-4.013, 5.676, -2.007], [0.0, 5.676, -2.007], [0.0, 9.932, 0.0], [4.013, 4.257, 0.0], [-4.013, 4.257, 0.0], [0.0, 4.257, 0.0], [2.007, 2.838, 0.0], [-2.007, 2.838, 0.0], [-2.007, 8.514, 0.0], [2.007, 8.514, 0.0], [-6.02, 7.095, 2.007], [6.02, 7.095, 2.007], [-2.007, 7.095, 2.007], [2.007, 7.095, 2.007], [4.013, 5.676, 2.007], [0.0, 5.676, 2.007], [-8.027, 5.676, 2.007], [-4.013, 5.676, 2.007], [4.013, 4.257, 4.013], [0.0, 4.257, 4.013], [0.0, 9.932, 4.013], [-4.013, 4.257, 4.013], [-2.007, 2.838, 4.013], [2.007, 8.514, 4.013], [2.007, 2.838, 4.013], [-2.007, 8.514, 4.013], [6.02, 7.095, 6.02], [2.007, 7.095, 6.02], [-6.02, 7.095, 6.02], [-2.007, 7.095, 6.02], [0.0, 5.676, 6.02], [-4.013, 5.676, 6.02], [4.013, 5.676, 6.02], [0.0, 0.0, 6.02], [0.017, 9.865, 8.027], [1.963, 2.872, 7.888], [4.021, 4.195, 7.984], [-2.07, 8.327, 8.188], [-0.024, 4.278, 8.073], [-3.968, 4.347, 8.07], [-2.036, 2.761, 8.187], [1.969, 8.381, 8.14], [6.409, 6.166, 10.305], [-6.055, 7.151, 9.878], [-3.524, 6.196, 9.96], [3.455, 5.388, 10.064], [0.89, 5.338, 10.192], [1.013, 10.529, 10.301], [-0.663, 7.908, 10.908], [3.432, 8.625, 10.745], [-1.812, 3.044, 11.927], [0.653, 3.215, 11.531], [4.616, 3.489, 11.544], [-2.712, 5.398, 12.306], [-5.647, 6.577, 12.715], [-0.843, 1.215, 13.404], [2.548, 5.216, 13.012], [1.616, 8.422, 13.244], [5.826, 4.821, 13.3], [-2.331, 7.624, 14.661], [-0.355, 3.944, 14.669], [4.173, 7.998, 15.072], [2.468, 2.768, 15.231], [0.937, 7.086, 15.288], [0.329, 10.492, 15.396], [4.67, 4.796, 15.531], [2.355, 5.23, 15.932], [-5.012, 6.511, 16.498], [-3.096, 5.107, 16.518], [0.755, 2.15, 16.849], [-1.457, 3.305, 16.94], [-2.391, 7.379, 17.306], [0.032, 8.407, 17.148], [-5.303, 4.066, 17.208], [6.15, 4.176, 17.236], [6.684, 6.63, 17.317], [2.308, 7.339, 17.282], [4.295, 6.014, 17.44], [-0.163, 5.764, 17.947], [3.381, 3.334, 18.115], [-7.05, 5.396, 18.65], [-3.346, 2.724, 18.833], [-1.388, 8.491, 19.206], [2.68, 5.827, 19.265], [-3.613, 6.013, 19.539], [0.168, 2.816, 19.623], [5.736, 5.262, 19.883], [1.422, 8.08, 19.998], [-3.169, 8.315, 20.956], [0.808, 5.333, 20.847], [-1.104, 6.814, 20.895], [2.837, 3.991, 20.894], [-1.47, 4.426, 21.196], [2.568, 1.656, 21.28], [-1.815, 2.035, 21.514], [-5.751, 4.932, 21.326], [0.294, 0.671, 21.44], [-3.781, 3.507, 21.473], [-0.653, 9.383, 22.35], [3.511, 6.307, 22.243], [0.645, 3.097, 22.969], [-3.026, 5.96, 22.792], [6.632, 6.113, 23.23], [2.338, 8.762, 22.93], [4.078, 3.241, 23.819], [0.212, 6.307, 23.795], [-2.781, 2.858, 24.184], [-6.245, 5.545, 23.976]]}, "structure_relaxed_in_r2scan": {"lattice_angstrom": [[8.027, 5.676, 0.0], [-8.027, 5.676, 0.0], [1.502, 0.184, 42.313]], "species": ["Ni", "Ni", "Ni", "Ni", "Ni", "Ni", "Ni", "Ni", "Ni", "Ni", "La", "Ge", "La", "Ge", "Ge", "La", "La", "Ge", "Ge", "Ge", "Ni", "Ni", "La", "La", "Ge", "Ge", "Ge", "Ge", "La", "La", "Ge", "Ge", "Ge", "Ge", "Ge", "Ge", "Ge", "Ge", "Ge", "Ge", "Ge", "Ge", "Ge", "Ge", "Ge", "Ge", "Ge", "Ge", "Ge", "Ge", "Ge", "Ge", "Ge", "Ge", "Ge", "Ge", "Ge", "Ge", "Ge", "Ge", "Ge", "Ge", "Ge", "Ge", "Ge", "Ge", "Ge", "Ge", "Ge", "Ge", "Ge", "Ge", "Ge", "Ge", "Ge", "Ge", "Ge", "Ge", "Ge", "Ge", "Ge", "Ge", "Ge", "Ge", "Ge", "Ge", "Ge", "Ge", "Ge", "Ge", "Ge", "Ge", "Ge", "Ge", "Ge", "Ge", "Ge", "Ge", "Ge", "Ge", "Ge", "Ge", "Ge", "Ge", "Ge", "Ge", "Ge", "Ge", "Ge", "La", "Ge", "Ge", "Ge", "Ge", "Ge", "La", "La", "Ge", "Ge", "Ge", "Ge", "La", "Ge", "La", "Ge", "Ge", "La", "La", "La", "Ge", "Ge", "La", "Ge", "Ni", "Ni", "Ge", "Ni", "Ni", "Ni", "Ni", "Ni", "Ni", "Ni", "Ni", "Ni", "La", "La", "La", "La", "Ni", "Ni", "La", "La", "La", "La", "Ni", "Ni", "Ni", "Ni", "Ni", "Ni", "Ni", "Ni", "Ni", "Ni", "La", "La", "La", "La", "Ni", "Ni", "La", "La", "La", "La"], "cartesian_positions_angstrom": [[3.308, 5.489, -17.496], [1.21, 7.124, -17.478], [5.233, 4.082, -17.347], [-0.613, 8.612, -17.296], [0.942, 4.689, -16.963], [-3.437, 4.975, -16.77], [-3.146, 7.429, -16.624], [-5.532, 6.349, -16.647], [-1.243, 3.769, -16.501], [0.559, 2.335, -16.514], [5.941, 6.327, -15.898], [2.266, 6.311, -15.6], [1.607, 9.349, -15.308], [-1.745, 8.867, -15.294], [-3.029, 3.402, -15.001], [3.049, 3.454, -14.926], [-0.862, 5.923, -14.619], [-4.115, 6.001, -14.799], [1.006, 0.955, -14.689], [5.937, 4.899, -13.289], [-3.734, 4.455, -13.01], [0.209, 10.951, -12.842], [3.556, 6.974, -12.824], [-0.853, 2.654, -12.737], [1.599, 4.344, -12.346], [2.029, 9.488, -12.34], [-2.142, 5.703, -11.698], [4.123, 3.973, -11.724], [-5.234, 6.851, -12.018], [-0.845, 8.539, -11.048], [0.16, 5.326, -10.44], [-0.048, 0.318, -10.643], [1.958, 7.237, -10.167], [-2.193, 1.651, -10.222], [4.016, 5.687, -9.898], [-3.404, 6.199, -9.462], [-6.028, 6.458, -9.184], [0.373, 10.358, -8.316], [-2.163, 8.158, -8.262], [-0.019, 4.296, -8.111], [2.077, 8.56, -8.078], [-1.942, 2.78, -8.053], [1.948, 2.888, -7.96], [-3.857, 4.247, -8.001], [4.027, 4.154, -7.96], [2.007, 7.095, -6.02], [-2.007, 7.095, -6.02], [6.02, 7.095, -6.02], [-6.02, 7.095, -6.02], [-4.013, 5.676, -6.02], [0.0, 0.0, -6.02], [0.0, 5.676, -6.02], [4.013, 5.676, -6.02], [-4.013, 4.257, -4.013], [0.0, 9.932, -4.013], [0.0, 4.257, -4.013], [4.013, 4.257, -4.013], [-2.007, 8.514, -4.013], [2.007, 2.838, -4.013], [2.007, 8.514, -4.013], [-2.007, 2.838, -4.013], [-2.007, 7.095, -2.007], [-6.02, 7.095, -2.007], [2.007, 7.095, -2.007], [6.02, 7.095, -2.007], [-8.027, 5.676, -2.007], [4.013, 5.676, -2.007], [-4.013, 5.676, -2.007], [0.0, 5.676, -2.007], [0.0, 9.932, 0.0], [4.013, 4.257, 0.0], [-4.013, 4.257, 0.0], [0.0, 4.257, 0.0], [2.007, 2.838, 0.0], [-2.007, 2.838, 0.0], [-2.007, 8.514, 0.0], [2.007, 8.514, 0.0], [-6.02, 7.095, 2.007], [6.02, 7.095, 2.007], [-2.007, 7.095, 2.007], [2.007, 7.095, 2.007], [4.013, 5.676, 2.007], [0.0, 5.676, 2.007], [-8.027, 5.676, 2.007], [-4.013, 5.676, 2.007], [4.013, 4.257, 4.013], [0.0, 4.257, 4.013], [0.0, 9.932, 4.013], [-4.013, 4.257, 4.013], [-2.007, 2.838, 4.013], [2.007, 8.514, 4.013], [2.007, 2.838, 4.013], [-2.007, 8.514, 4.013], [6.02, 7.095, 6.02], [2.007, 7.095, 6.02], [-6.02, 7.095, 6.02], [-2.007, 7.095, 6.02], [0.0, 5.676, 6.02], [-4.013, 5.676, 6.02], [4.013, 5.676, 6.02], [0.0, 0.0, 6.02], [0.044, 9.851, 8.021], [1.948, 2.876, 7.892], [4.011, 4.192, 7.978], [-2.099, 8.308, 8.19], [-0.029, 4.279, 8.075], [-3.976, 4.343, 8.06], [-2.038, 2.752, 8.198], [1.991, 8.359, 8.137], [6.432, 6.163, 10.317], [-6.054, 7.183, 9.894], [-3.532, 6.226, 9.869], [3.455, 5.408, 10.053], [0.904, 5.342, 10.188], [1.07, 10.542, 10.264], [-0.577, 7.954, 10.904], [3.485, 8.601, 10.739], [-1.733, 3.137, 11.802], [0.713, 3.254, 11.54], [4.63, 3.49, 11.498], [-2.724, 5.462, 12.176], [-5.761, 6.478, 12.725], [-1.095, 1.265, 13.469], [2.58, 5.227, 13.017], [1.648, 8.437, 13.259], [5.809, 4.758, 13.306], [-2.359, 7.561, 14.522], [-0.384, 3.965, 14.647], [4.14, 7.993, 15.148], [2.491, 2.771, 15.238], [0.876, 7.081, 15.258], [0.184, 10.485, 15.365], [4.608, 4.702, 15.558], [2.311, 5.222, 15.964], [-5.001, 6.555, 16.551], [-3.113, 5.14, 16.469], [0.733, 2.227, 16.858], [-1.449, 3.408, 16.999], [-2.418, 7.466, 17.194], [0.039, 8.448, 17.177], [-5.328, 4.081, 17.173], [6.144, 4.232, 17.284], [6.657, 6.711, 17.318], [2.283, 7.33, 17.295], [4.266, 5.988, 17.464], [-0.174, 5.827, 17.891], [3.366, 3.324, 18.159], [-6.996, 5.508, 18.578], [-3.336, 2.694, 18.813], [-1.43, 8.453, 19.219], [2.647, 5.802, 19.288], [-3.501, 6.015, 19.526], [0.168, 2.908, 19.653], [5.763, 5.224, 19.902], [1.433, 8.102, 19.959], [-3.177, 8.286, 21.019], [0.807, 5.367, 20.916], [-1.106, 6.832, 20.984], [2.862, 4.006, 20.945], [-1.445, 4.43, 21.254], [2.552, 1.626, 21.239], [-1.786, 2.02, 21.54], [-5.74, 4.884, 21.318], [0.3, 0.639, 21.47], [-3.745, 3.483, 21.455], [-0.557, 9.34, 22.425], [3.522, 6.332, 22.273], [0.742, 3.07, 22.97], [-3.115, 5.832, 22.846], [6.637, 6.08, 23.265], [2.437, 8.815, 23.016], [4.182, 3.233, 23.87], [0.243, 6.256, 23.934], [-2.69, 2.755, 24.236], [-6.28, 5.567, 24.068]]}}], "notes_on_the_results": {"notes": ["the chemical potentials given are in the middle of the range that the two crystals allow; the search could add or remove atoms at those, as if from a reservoir, and the interface energy includes what that gained; had the two crystals been their only source, with pure elements left over, the same cells would give about −1.4 J/m², or less if those elements reacted in turn", "at hole barriers under 0.02 eV the Fermi level is inside r²SCAN's own valence band, whose holes may hold the barrier up", "in all of its cells the two crystals have mixed, so the interface isn't abrupt: the barrier there is that of the mixed layer found, and not of the contact's own crystal and face, and the interface energy includes the heat of that reaction, as far as this thin cell and short search let it go"]}, "run_times": ["structure search with the learned potential PET-MAD, 2 runs (86 to 175 atoms): 593 to 779 s each on 16 vCPUs (AMD EPYC).", "r²SCAN relaxation in our DFT code (86 atoms): 165 s on 16 vCPUs (Intel Xeon).", "r²SCAN single point in our DFT code (86 atoms): 525 s on 16 vCPUs (AMD EPYC).", "r²SCAN relaxation in our DFT code (175 atoms): 571 s on 60 vCPUs (AMD EPYC).", "r²SCAN single point in our DFT code (175 atoms): 452 s on 60 vCPUs (AMD EPYC)."]}